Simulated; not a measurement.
{"formula": "Mg3Pd3Sn", "space_group": "Cmmm", "property": "plasma frequency and Fermi velocity", "method": {"name": "r²SCAN", "program": "The DFT code and BoltzTraP2 26.3.1", "known_error": "In our tests on 28 metals, its plasma frequencies missed the measured ones by 13% in the median and were mostly too high, most of all in the magnets Fe and FeSn, at 1.7 and 2.6 times the measured."}, "notes": ["BoltzTraP2 interpolated the bands from 6536 irreducible k-points. The sums over the Fermi surface are at 300 K, without spin–orbit coupling. The plasma frequency is Drude's, unscreened. All electrons are taken to have one mean free path λ, which isn't calculated. Correlations that make electrons heavier are left out."], "structure": {"cell": {"a": 9.116, "b": 9.099, "c": 6.12}, "sites": [["Mg", "4g", 0.248, 0, 0], ["Mg", "4i", 0, 0.2421, 0], ["Mg", "4j", 0, 0.2595, 0.5], ["Pd", "4k", 0, 0, 0.2628], ["Pd", "8m", 0.25, 0.25, 0.2456], ["Sn", "4h", 0.2622, 0, 0.5]], "relaxed_in": "r²SCAN", "starting_structure": "a calculated one from the Alexandria database"}, "values": {"plasma_frequency_eV": 4.95, "rms_fermi_velocity_1e5_m_per_s": 6.87, "resistivity_times_mean_free_path_1e-16_ohm_m2": 15.1, "lowest_plasma_frequency_eV": 3.92, "highest_plasma_frequency_eV": 5.61, "resistivity_times_mean_free_path_along_best_axis_1e-16_ohm_m2": 13.1, "resistivity_times_mean_free_path_along_worst_axis_1e-16_ohm_m2": 20.3}, "ground_state": {"method": "r²SCAN", "program": "dft", "energy_above_hull_meV_per_atom": 49, "magnetic_order": "none"}, "notes_on_the_results": {"notes": ["The plasma frequency is 5.61 eV along b, 5.17 along a and 3.92 along c, with a root mean square of 4.95. On their own k-mesh, these sums have 0.36 states per eV and atom at the Fermi level.", "The resistivity times λ is 13.1 × 10⁻¹⁶ Ω m² along b, 13.8 along a and 20.3 along c, with a harmonic mean of 15.1."]}, "run_times": {"this_property": ["r²SCAN single point with band energies, 19 runs (14 atoms, 180 k-points): from 15 s (bands at 58 k-points) to 79 s (bands at 888 k-points) on 16 vCPUs (Intel Xeon), summing to 15 min.", "BoltzTraP2, band interpolation and Boltzmann transport, 5 runs (14 atoms, 6 bands): from 11 s (58 irreducible k-points) to 58 s (2,321 irreducible k-points) on 4 vCPUs (AMD EPYC), summing to 1.8 min.", "BoltzTraP2, band interpolation and Boltzmann transport (14 atoms, 6 bands, 6,536 irreducible k-points): 3.9 min on 32 vCPUs (AMD EPYC).", "Together these used 6.1 vCPU-hours."]}}